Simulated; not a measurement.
{"material": "Sn(100) on Ti₅Si₃(10−10) (Mn₅Si₃ structure)", "family": "metal films on silicides and a germanide", "design": {"metal": "Sn(100)", "substrate": "Ti5Si3(10-10)"}, "interface": "Sn(100) on Ti₅Si₃(10−10) (Mn₅Si₃ structure)", "metal_structure": "β-tin", "model": "A clean film on a clean face, at 0 K. It is strained to a common cell with at least six of its atoms to a layer, and never to a smaller one or a multiple of that, even where the two lattices match, so it usually meets the face at many different sites. The work of adhesion is the work to part them, or twice the metal's surface energy if that is less. The contact angle follows from it by the Young–Dupré equation.", "method": "r²SCAN+rVV10 with PAW at 450 eV, in the DFT code. The learned potential PET-MAD searched for the face's reconstruction and the film's placing, and DFT relaxed the lowest that it found, with the ceramic's lower half held and the film's outer layers rigid. There is no dipole correction. Each material's crystal and surface energy, and an insulator's band edges, were calculated once beforehand, and aren't among this design's timed runs.", "check_against_measurements": {"summary": "No measurement of wetting was found for these crystals, so the values are unchecked. On insulating oxides and halides, the same method's changes were 0.73 J/m² off, against 0.84 for predicting none.", "properties": {}}, "warnings": ["To fit the cell, the film is strained by over 7% in one direction, far more than a thick film would hold. The work to part is that strained film's, while the metal's surface energy, which sets the contact angle and caps the work of adhesion, is the unstrained one."], "caution": "Some of these results are doubtful; see the notes after them.", "work_of_adhesion_J_per_m2": 1.19, "work_to_part_J_per_m2": 1.93, "work_to_part_before_sides_relax_J_per_m2": 2.23, "work_to_part_by_PET_MAD_J_per_m2": 1.68, "given_back_as_sides_relax_J_per_m2": {"film": 0.2, "ceramic": 0.1}, "contact_angle_degrees": 0, "metal_surface_energy_J_per_m2": 0.59, "ceramic_surface_energy_mean_of_both_faces_J_per_m2": 2.5, "first_layer_above_highest_ceramic_atom_angstrom": 2.09, "first_layer_to_nearest_ceramic_atom": {"Sn–Si": {"least_angstrom": 2.66, "mean_angstrom": 2.86, "film_atoms": 12, "film_atoms_near_the_least": 10, "near_means_within_angstrom": 0.35}, "Sn–Ti": {"least_angstrom": 2.81, "mean_angstrom": 2.96, "film_atoms": 12, "film_atoms_near_the_least": 12, "near_means_within_angstrom": 0.35}}, "in_the_top_angstrom_of_a_cell_of_the_bare_face": "2 Si and 4 Ti", "area_angstrom2": 113.7, "film_principal_strains": [0.0771, -0.0494], "angle_as_laid_between_film_shortest_in_plane_bond_and_face_shortest_repeat_degrees": 22.6, "k_mesh": [3, 2, 1], "crystals": ["Ti₅Si₃ is indexed in P63/mcm, with a = 7.432 Å, c = 5.100 Å, as DFT relaxed it. It started from the Crystallography Open Database's entry 1541130, which PET-MAD relaxed first."], "structure_relaxed_by_PET_MAD": {"cell_angstrom": [[-7.432, 5.1, 0.0], [-7.432, -10.201, 0.0], [0.0, 0.0, 33.589]], "elements": ["Si", "Si", "Si", "Si", "Si", "Si", "Ti", "Ti", "Ti", "Ti", "Ti", "Ti", "Ti", "Ti", "Ti", "Ti", "Ti", "Ti", "Si", "Si", "Si", "Ti", "Ti", "Ti", "Ti", "Ti", "Ti", "Si", "Si", "Si", "Ti", "Ti", "Ti", "Ti", "Ti", "Ti", "Ti", "Ti", "Ti", "Ti", "Ti", "Ti", "Si", "Si", "Si", "Si", "Si", "Si", "Si", "Si", "Si", "Si", "Si", "Si", "Ti", "Ti", "Ti", "Ti", "Ti", "Ti", "Ti", "Ti", "Ti", "Ti", "Ti", "Ti", "Si", "Si", "Si", "Ti", "Ti", "Ti", "Ti", "Ti", "Ti", "Si", "Si", "Si", "Ti", "Ti", "Ti", "Ti", "Ti", "Ti", "Ti", "Ti", "Ti", "Ti", "Ti", "Ti", "Si", "Si", "Si", "Si", "Si", "Si", "Sn", "Sn", "Sn", "Sn", "Sn", "Sn", "Sn", "Sn", "Sn", "Sn", "Sn", "Sn", "Sn", "Sn", "Sn", "Sn", "Sn", "Sn", "Sn", "Sn", "Sn", "Sn", "Sn", "Sn", "Sn", "Sn", "Sn", "Sn", "Sn", "Sn", "Sn", "Sn", "Sn", "Sn", "Sn", "Sn", "Sn", "Sn", "Sn", "Sn", "Sn", "Sn", "Sn", "Sn", "Sn", "Sn", "Sn", "Sn"], "positions_angstrom": [[-13.401, -3.827, 5.5], [-5.969, 1.273, 5.5], [-5.969, -3.827, 5.5], [-8.896, -1.276, 5.5], [-8.896, -6.376, 5.5], [-1.464, -1.276, 5.5], [-11.148, -5.102, 5.896], [-3.716, -0.001, 5.896], [-11.148, -0.001, 5.896], [-11.15, -2.551, 5.88], [-3.718, 2.549, 5.88], [-3.718, -2.551, 5.88], [-6.492, -6.379, 6.388], [-6.492, 3.821, 6.388], [-6.492, -1.279, 6.388], [-8.374, -3.824, 6.388], [-8.374, -8.924, 6.388], [-8.374, 1.277, 6.388], [-11.969, -1.28, 8.013], [-11.969, -6.38, 8.013], [-4.537, -1.28, 8.013], [-13.01, -3.828, 8.05], [-5.578, 1.273, 8.05], [-5.578, -3.828, 8.05], [-9.289, -1.273, 8.05], [-9.289, -6.374, 8.05], [-1.857, -1.273, 8.05], [-10.329, -3.822, 8.013], [-2.897, 1.278, 8.013], [-2.897, -3.822, 8.013], [-8.357, -3.824, 9.636], [-8.357, -8.924, 9.636], [-8.357, 1.276, 9.636], [-6.508, -6.376, 9.636], [-6.508, 3.825, 9.636], [-6.508, -1.275, 9.636], [-11.148, -5.1, 10.157], [-3.716, -0.0, 10.157], [-3.716, -5.1, 10.157], [-11.148, -2.55, 10.16], [-3.716, 2.55, 10.16], [-3.716, -2.55, 10.16], [-8.889, -1.275, 10.553], [-8.889, -6.375, 10.553], [-1.457, -1.275, 10.553], [-13.406, -3.825, 10.553], [-5.974, 1.275, 10.553], [-5.974, -3.825, 10.553], [-9.701, -3.82, 11.931], [-2.257, 1.276, 11.926], [-9.7, 1.279, 11.934], [-5.164, -6.377, 11.93], [-12.592, -6.376, 11.944], [-5.173, -1.272, 11.924], [-7.433, -5.1, 12.328], [0.009, 0.007, 12.339], [-7.437, -0.002, 12.34], [-7.439, -2.549, 12.339], [-7.423, -7.648, 12.343], [-7.429, 2.552, 12.358], [-10.211, -1.266, 12.89], [-10.187, -6.374, 12.874], [-2.794, -1.282, 12.87], [-12.084, -3.834, 12.888], [-4.633, 1.28, 12.87], [-4.672, -3.826, 12.866], [-8.213, -1.285, 14.532], [-8.178, -6.361, 14.522], [-8.252, 3.88, 14.492], [-9.316, -3.807, 14.432], [-1.871, 1.283, 14.428], [-9.265, 1.274, 14.44], [-5.546, -6.394, 14.429], [-13.013, -6.377, 14.463], [-5.556, -1.28, 14.422], [-6.641, -8.916, 14.537], [-6.601, 1.227, 14.496], [-6.683, -3.843, 14.51], [-12.125, -3.822, 16.183], [-4.728, 1.269, 16.223], [-4.618, -3.818, 15.934], [-10.126, -1.254, 16.209], [-10.237, -6.364, 15.973], [-2.711, -1.242, 16.199], [-7.412, -5.109, 16.806], [-0.016, 0.011, 16.74], [-7.422, -0.003, 16.741], [-7.404, -2.563, 16.77], [-7.417, -7.648, 16.794], [-7.43, 2.562, 16.55], [-5.124, -6.31, 16.864], [-12.575, -6.403, 16.935], [-5.135, -1.343, 16.854], [-9.688, -3.866, 16.873], [-2.294, 1.359, 16.863], [-9.719, 1.336, 16.884], [-18.626, -5.088, 18.91], [-21.38, -11.545, 19.344], [-16.285, -6.914, 18.91], [-18.453, -12.698, 18.886], [-20.948, -3.242, 18.911], [-23.117, -8.894, 19.367], [-19.965, -8.922, 18.696], [-15.814, -3.901, 19.379], [-16.772, -10.308, 19.084], [-12.995, -4.629, 18.967], [-21.45, -6.302, 19.337], [-17.132, -1.276, 18.721], [-21.283, -6.524, 22.265], [-17.537, -1.524, 22.079], [-19.385, -8.843, 22.044], [-15.464, -3.857, 22.316], [-16.605, -10.205, 22.136], [-12.68, -5.058, 21.987], [-18.659, -4.778, 22.194], [-23.076, -9.144, 22.326], [-16.52, -7.116, 21.967], [-21.137, -11.472, 22.292], [-20.99, -2.817, 21.911], [-25.775, -7.644, 22.283], [-18.298, -5.183, 25.156], [-22.014, -10.284, 25.156], [-15.82, -6.883, 25.156], [-19.536, -11.984, 25.156], [-20.775, -3.483, 25.156], [-24.491, -8.583, 25.156], [-19.536, -8.158, 25.156], [-15.82, -3.058, 25.156], [-17.059, -9.858, 25.156], [-13.343, -4.758, 25.156], [-22.013, -6.458, 25.156], [-18.298, -1.358, 25.156], [-21.394, -6.883, 28.089], [-17.678, -1.783, 28.089], [-18.917, -8.583, 28.089], [-15.201, -3.483, 28.089], [-16.44, -10.284, 28.089], [-12.724, -5.183, 28.089], [-18.917, -4.758, 28.089], [-22.633, -9.859, 28.089], [-16.44, -6.458, 28.089], [-20.156, -11.559, 28.089], [-21.394, -3.058, 28.089], [-25.11, -8.158, 28.089]]}, "structure_relaxed_by_DFT": {"cell_angstrom": [[-7.432, 5.1, 0.0], [-7.432, -10.201, 0.0], [0.0, 0.0, 33.589]], "elements": ["Si", "Si", "Si", "Si", "Si", "Si", "Ti", "Ti", "Ti", "Ti", "Ti", "Ti", "Ti", "Ti", "Ti", "Ti", "Ti", "Ti", "Si", "Si", "Si", "Ti", "Ti", "Ti", "Ti", "Ti", "Ti", "Si", "Si", "Si", "Ti", "Ti", "Ti", "Ti", "Ti", "Ti", "Ti", "Ti", "Ti", "Ti", "Ti", "Ti", "Si", "Si", "Si", "Si", "Si", "Si", "Si", "Si", "Si", "Si", "Si", "Si", "Ti", "Ti", "Ti", "Ti", "Ti", "Ti", "Ti", "Ti", "Ti", "Ti", "Ti", "Ti", "Si", "Si", "Si", "Ti", "Ti", "Ti", "Ti", "Ti", "Ti", "Si", "Si", "Si", "Ti", "Ti", "Ti", "Ti", "Ti", "Ti", "Ti", "Ti", "Ti", "Ti", "Ti", "Ti", "Si", "Si", "Si", "Si", "Si", "Si", "Sn", "Sn", "Sn", "Sn", "Sn", "Sn", "Sn", "Sn", "Sn", "Sn", "Sn", "Sn", "Sn", "Sn", "Sn", "Sn", "Sn", "Sn", "Sn", "Sn", "Sn", "Sn", "Sn", "Sn", "Sn", "Sn", "Sn", "Sn", "Sn", "Sn", "Sn", "Sn", "Sn", "Sn", "Sn", "Sn", "Sn", "Sn", "Sn", "Sn", "Sn", "Sn", "Sn", "Sn", "Sn", "Sn", "Sn", "Sn"], "positions_angstrom": [[-13.401, -3.827, 5.5], [-5.969, 1.273, 5.5], [-5.969, -3.827, 5.5], [-8.896, -1.276, 5.5], [-8.896, -6.376, 5.5], [-1.464, -1.276, 5.5], [-11.148, -5.102, 5.896], [-3.716, -0.001, 5.896], [-11.148, -0.001, 5.896], [-11.15, -2.551, 5.88], [-3.718, 2.549, 5.88], [-3.718, -2.551, 5.88], [-6.492, -6.379, 6.388], [-6.492, 3.821, 6.388], [-6.492, -1.279, 6.388], [-8.374, -3.824, 6.388], [-8.374, -8.924, 6.388], [-8.374, 1.277, 6.388], [-11.969, -1.28, 8.013], [-11.969, -6.38, 8.013], [-4.537, -1.28, 8.013], [-13.01, -3.828, 8.05], [-5.578, 1.273, 8.05], [-5.578, -3.828, 8.05], [-9.289, -1.273, 8.05], [-9.289, -6.374, 8.05], [-1.857, -1.273, 8.05], [-10.329, -3.822, 8.013], [-2.897, 1.278, 8.013], [-2.897, -3.822, 8.013], [-8.357, -3.824, 9.636], [-8.357, -8.924, 9.636], [-8.357, 1.276, 9.636], [-6.508, -6.376, 9.636], [-6.508, 3.825, 9.636], [-6.508, -1.275, 9.636], [-11.148, -5.1, 10.157], [-3.716, -0.0, 10.157], [-3.716, -5.1, 10.157], [-11.148, -2.55, 10.16], [-3.716, 2.55, 10.16], [-3.716, -2.55, 10.16], [-8.889, -1.275, 10.553], [-8.889, -6.375, 10.553], [-1.457, -1.275, 10.553], [-13.406, -3.825, 10.553], [-5.974, 1.275, 10.553], [-5.974, -3.825, 10.553], [-9.702, -3.816, 11.928], [-2.261, 1.278, 11.925], [-9.7, 1.28, 11.938], [-5.163, -6.377, 11.93], [-12.597, -6.375, 11.942], [-5.172, -1.272, 11.925], [-7.433, -5.096, 12.32], [0.005, 0.011, 12.33], [-7.437, 0.001, 12.331], [-7.439, -2.545, 12.334], [-7.425, -7.646, 12.336], [-7.432, 2.556, 12.366], [-10.214, -1.263, 12.881], [-10.199, -6.366, 12.856], [-2.795, -1.275, 12.862], [-12.082, -3.83, 12.884], [-4.637, 1.282, 12.868], [-4.666, -3.826, 12.854], [-8.218, -1.265, 14.522], [-8.195, -6.346, 14.497], [-8.26, 3.909, 14.483], [-9.305, -3.792, 14.42], [-1.875, 1.299, 14.421], [-9.283, 1.296, 14.444], [-5.563, -6.39, 14.428], [-13.018, -6.374, 14.456], [-5.561, -1.28, 14.424], [-6.649, -8.916, 14.524], [-6.608, 1.217, 14.49], [-6.674, -3.839, 14.492], [-12.132, -3.808, 16.169], [-4.737, 1.271, 16.219], [-4.618, -3.807, 15.927], [-10.153, -1.256, 16.17], [-10.257, -6.354, 15.931], [-2.728, -1.216, 16.18], [-7.43, -5.09, 16.745], [-0.034, 0.027, 16.73], [-7.429, 0.011, 16.728], [-7.412, -2.546, 16.716], [-7.451, -7.631, 16.726], [-7.442, 2.573, 16.513], [-5.149, -6.31, 16.875], [-12.586, -6.4, 16.932], [-5.146, -1.327, 16.871], [-9.698, -3.851, 16.865], [-2.312, 1.371, 16.863], [-9.724, 1.357, 16.905], [-18.617, -5.064, 18.887], [-21.45, -11.51, 19.316], [-16.286, -6.908, 18.877], [-18.52, -12.726, 18.866], [-20.951, -3.232, 18.889], [-23.098, -8.882, 19.33], [-19.92, -8.902, 18.698], [-15.756, -3.867, 19.32], [-16.829, -10.376, 19.061], [-12.961, -4.726, 18.996], [-21.485, -6.286, 19.316], [-17.225, -1.255, 18.702], [-21.246, -6.552, 22.224], [-17.543, -1.453, 21.992], [-19.37, -8.887, 21.939], [-15.591, -3.859, 22.236], [-16.545, -10.228, 22.099], [-12.753, -5.056, 22.029], [-18.706, -4.744, 22.147], [-23.115, -9.111, 22.289], [-16.614, -7.117, 21.894], [-21.176, -11.479, 22.277], [-21.065, -2.805, 21.883], [-25.82, -7.633, 22.187], [-18.271, -5.202, 25.109], [-21.987, -10.302, 25.109], [-15.794, -6.902, 25.109], [-19.51, -12.002, 25.109], [-20.748, -3.502, 25.109], [-24.464, -8.602, 25.109], [-19.51, -8.177, 25.109], [-15.794, -3.077, 25.109], [-17.032, -9.877, 25.109], [-13.316, -4.777, 25.109], [-21.987, -6.477, 25.109], [-18.271, -1.377, 25.109], [-21.368, -6.902, 28.042], [-17.652, -1.802, 28.042], [-18.89, -8.602, 28.042], [-15.174, -3.502, 28.042], [-16.413, -10.302, 28.042], [-12.697, -5.202, 28.042], [-18.89, -4.777, 28.042], [-22.606, -9.877, 28.042], [-16.413, -6.477, 28.042], [-20.129, -11.578, 28.042], [-21.368, -3.077, 28.042], [-25.084, -8.177, 28.042]]}, "work_of_adhesion_is_capped": "The calculated work to part is larger than the metal's own work of cohesion, so the work of adhesion is the latter. The work to part is the interface's, and a margin of under about 0.1 J/m² doesn't settle which would break first.", "notes_on_the_results": {"warnings": ["The first layer's atoms have moved sideways against one another by 0.8 Å in rms, so that layer has turned or rearranged under the rest of the film, and the results are for that structure. In PET-MAD this placing takes 1.68 J/m² to part, against a median of 1.67 for all 16."]}, "run_times": ["search of a film's placings with PET-MAD (144 atoms): 153 s on 16 vCPUs (AMD EPYC).", "r²SCAN+rVV10 relaxation of a slab, 5 runs (48 to 144 atoms): 60 to 745 s each on 16 vCPUs (AMD EPYC, Intel Xeon)."]}